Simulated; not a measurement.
{"material": "amorphous SiO₂/largely crystalline HfO₂ with an oxide layer of 75% Mg and 25% Li", "family": "dipole layers between amorphous silica and largely crystalline hafnia", "design": {"dopant": "Mg", "codopant": "Li", "share": 25}, "added_cations_1e14_per_cm2": {"Li": 1.81, "Mg": 5.44}, "method": "Learned potentials made this structure. NEP89 quenched the two films, and PET-MAD relaxed them, and then, with every mass set to 25 u, melted the middle of the stack at 5000 K, held it at 3200 K for 4.5 ps, cooled it to 1400 K in 9 ps and then to 100 K, and relaxed it. r²SCAN at 500 eV (PAW, Γ point, dipole correction) then relaxed it for up to 12 steps, towards 0.12 eV/Å. Atoms tagged 0 stayed where the potentials put them, and those tagged 2 moved as one body. The undoped stacks' and crystalline oxides' values were calculated beforehand in the DFT code, with the same PAW files. A threshold shift is the vacuum step of a blank, which is the same stack with a layer of HfO₂, less this stack's.", "check_against_measurements": "This method missed its check: for six elements, differences between mean shifts were 0.32 V off, where 0.25 was allowed and predicting no change gives 0.44. That supports a large change's direction, and not its size. The other quantities are unchecked. No measured shift was compared for Li.", "limits": "There is no silicon channel, gate metal or fixed charge, and the layer was put at the interface by hand. The potentials have no explicit long-range electrostatics. PET-MAD's energies favour large dipoles more than r²SCAN's do, so it probably exaggerates differences between layers. The slab's free faces can set its gap. The melt's height is fixed by an assumed volume for each oxide, which the added thickness mostly repeats.", "note": "This is one small glass. Its step scatters from glass to glass by 0.6 to 1.2 V, depending on the layer, so only the mean of many is a prediction. A state's shares are as the DFT code divides it among the atoms, and another division would give other shares.", "zero_of_the_shifts": "The blank only adds HfO₂ to HfO₂, which should shift nothing, yet its vacuum step lies 0.26 ± 0.05 V from that of the stack with no layer, for an unknown cause. So the zero of these shifts is unsure by about that much, and those from the blank were mostly more negative than the measured ones.", "threshold_shift_of_all_cells_V": {"mean": -0.521, "standard_error": 0.086, "cells": 126, "mean_from_the_stack_with_no_layer": -0.262}, "r2SCAN": {"vacuum_step_hafnia_less_silica_eV": -0.413, "slab_gap_eV": 3.797, "highest_filled_state_shares": {"Si": 0.0, "O": 0.95, "Hf": 0.05, "Mg": 0.0, "Li": 0.0}, "lowest_empty_state_shares": {"Si": 0.11, "O": 0.57, "Hf": 0.2, "Mg": 0.1, "Li": 0.01}, "threshold_shift_V": -1.504, "largest_force_left_eV_per_angstrom": 0.112, "dopants": {"Li": {"effective_coordination_number": 3.31, "oxygen_bond_angstrom": 1.873, "share_of_its_oxygens_on_Si": 0.43, "share_of_its_oxygens_on_Hf": 0.86}, "Mg": {"effective_coordination_number": 4.16, "oxygen_bond_angstrom": 2.004, "share_of_its_oxygens_on_Si": 0.5, "share_of_its_oxygens_on_Hf": 0.64}}, "Si_O_Si_bridges": 40, "oxygens_on_one_Si": 16, "O_O_bonds": 0}, "structure_from_the_learned_potentials": {"cell_angstrom": [10.5, 10.5, 28.0], "elements": "Si Si O O Si O Si O O O O O Si O O O Si O O O O Si O O Si O O O O O Si O O O O O O Si O O Si O O O Si O O O O O O Si O Si O O O Si O Si Si O Si Si Si Si Si O Si O Si O O O O Hf O Hf O O Hf O O Hf Hf Hf O Hf Hf O Hf O O O O O O O O Hf Hf O O O Hf Hf O Hf O O O O O Hf O O Hf Hf O O O Hf O O O O O Hf O O O Hf Hf O O O O Hf Hf Hf O O O O Mg Mg O O O Li Mg O O Mg Mg Mg Li O O", "tags": "111011001010100101001111001110011000111011100111001000000111101000000110222122221111121121111222212122212212221121122211112111211122212211212121111111111111111", "positions_angstrom": [[10.094, 7.668, 11.859], [0.031, 2.507, 12.057], [9.604, 7.58, 10.278], [8.092, 8.083, 7.94], [0.048, 2.133, 9.055], [0.096, 0.12, 14.729], [3.524, 4.917, 7.966], [3.116, 3.634, 7.021], [3.18, 0.423, 10.867], [4.098, 6.416, 5.474], [3.882, 3.071, 11.717], [0.769, 2.7, 6.045], [1.809, 7.031, 13.848], [2.774, 8.664, 6.444], [2.64, 6.227, 7.607], [7.562, 1.226, 10.023], [5.498, 5.743, 6.106], [10.262, 2.84, 10.514], [1.29, 6.825, 5.518], [4.812, 10.078, 6.038], [3.926, 8.223, 10.306], [4.358, 4.377, 10.802], [3.827, 9.504, 16.61], [5.584, 10.065, 10.549], [6.309, 0.128, 6.232], [5.06, 5.32, 7.613], [9.016, 9.16, 16.644], [4.326, 5.85, 11.692], [3.361, 4.575, 9.544], [6.863, 2.955, 7.675], [2.055, 2.389, 7.001], [5.328, 1.916, 9.716], [2.794, 5.67, 14.11], [10.346, 6.828, 7.859], [1.585, 2.335, 8.559], [8.13, 5.674, 8.953], [8.238, 6.741, 15.752], [6.132, 1.059, 10.908], [10.286, 3.656, 13.112], [6.619, 6.899, 6.05], [1.073, 4.56, 17.167], [10.208, 0.589, 9.133], [6.343, 6.878, 10.318], [3.594, 10.123, 8.473], [2.75, 7.057, 6.213], [8.05, 4.887, 11.386], [5.864, 4.358, 10.216], [6.302, 1.444, 12.413], [6.418, 1.572, 5.473], [9.166, 7.465, 5.618], [9.546, 1.163, 12.432], [3.431, 10.082, 6.867], [10.021, 4.987, 6.108], [7.791, 7.989, 6.333], [2.642, 0.963, 6.503], [6.151, 4.342, 5.499], [6.517, 0.387, 7.817], [5.027, 7.324, 11.12], [1.044, 7.069, 12.359], [4.039, 9.84, 10.003], [3.059, 1.586, 11.999], [9.66, 3.036, 8.028], [7.138, 5.409, 10.245], [9.029, 7.041, 8.779], [10.364, 6.546, 6.248], [6.956, 3.012, 6.042], [6.589, 1.735, 8.702], [8.534, 3.008, 5.646], [9.867, 3.431, 6.453], [1.518, 1.93, 12.172], [9.735, 10.316, 13.418], [7.341, 9.453, 5.78], [5.747, 7.482, 22.521], [8.139, 9.231, 20.514], [2.94, 0.481, 22.469], [7.577, 7.783, 14.244], [5.418, 2.232, 20.71], [9.556, 0.478, 20.999], [5.746, 0.482, 22.521], [2.89, 9.232, 20.512], [7.978, 9.002, 18.427], [8.275, 9.697, 13.785], [9.184, 0.385, 18.666], [2.838, 2.419, 18.487], [2.691, 9.422, 18.304], [6.891, 9.231, 22.099], [1.034, 8.74, 17.382], [8.344, 2.492, 18.242], [4.305, 7.482, 20.994], [7.353, 4.254, 17.375], [10.17, 7.411, 16.691], [3.055, 8.108, 13.926], [6.278, 9.608, 17.522], [5.418, 5.731, 20.709], [2.889, 2.232, 20.512], [0.498, 0.478, 22.524], [2.889, 5.735, 20.512], [4.055, 3.896, 18.934], [8.188, 3.982, 22.473], [5.253, 7.843, 17.128], [1.643, 5.728, 22.099], [5.747, 3.982, 22.523], [0.168, 9.23, 20.711], [5.571, 0.684, 15.078], [6.892, 5.731, 22.1], [1.642, 2.229, 22.099], [9.253, 4.015, 19.021], [6.892, 2.23, 22.1], [0.497, 3.979, 22.527], [2.938, 3.981, 22.467], [3.93, 7.708, 18.649], [8.257, 3.94, 14.665], [8.139, 2.232, 20.515], [3.404, 4.335, 15.728], [10.167, 9.325, 12.107], [2.939, 7.482, 22.47], [9.555, 7.479, 21.0], [4.306, 3.982, 20.995], [5.404, 8.02, 12.523], [2.45, 5.464, 17.133], [3.995, 0.552, 18.803], [6.862, 4.842, 15.596], [0.167, 5.729, 20.713], [9.533, 2.027, 16.603], [5.156, 3.902, 14.716], [6.831, 7.244, 18.154], [0.166, 2.23, 20.714], [5.2, 0.802, 17.017], [0.678, 7.214, 14.961], [1.2, 3.501, 18.348], [0.499, 7.479, 22.524], [1.644, 9.228, 22.098], [9.555, 3.979, 21.0], [9.352, 7.482, 18.722], [8.188, 7.482, 22.474], [8.188, 0.48, 22.472], [5.685, 8.251, 15.016], [4.678, 6.688, 13.934], [4.306, 0.483, 20.996], [10.393, 0.226, 16.887], [5.417, 9.232, 20.709], [4.84, 6.044, 16.009], [8.139, 5.733, 20.514], [8.986, 7.064, 12.878], [4.088, 9.816, 14.518], [5.15, 2.162, 13.836], [3.621, 1.016, 13.384], [1.58, 0.683, 17.87], [6.559, 1.782, 17.895], [3.373, 5.668, 18.732], [9.204, 0.142, 10.605], [10.252, 5.45, 17.089], [6.621, 6.049, 13.798], [8.21, 5.667, 18.536], [8.749, 4.958, 13.058], [10.027, 3.201, 15.057], [6.91, 0.385, 13.866], [3.761, 2.476, 16.619], [1.335, 3.766, 15.723]]}, "structure_after_r2SCAN": {"cell_angstrom": [10.5, 10.5, 28.0], "elements": "Si Si O O Si O Si O O O O O Si O O O Si O O O O Si O O Si O O O O O Si O O O O O O Si O O Si O O O Si O O O O O O Si O Si O O O Si O Si Si O Si Si Si Si Si O Si O Si O O O O Hf O Hf O O Hf O O Hf Hf Hf O Hf Hf O Hf O O O O O O O O Hf Hf O O O Hf Hf O Hf O O O O O Hf O O Hf Hf O O O Hf O O O O O Hf O O O Hf Hf O O O O Hf Hf Hf O O O O Mg Mg O O O Li Mg O O Mg Mg Mg Li O O", "tags": "111011001010100101001111001110011000111011100111001000000111101000000110222122221111121121111222212122212212221121122211112111211122212211212121111111111111111", "positions_angstrom": [[9.856, 7.734, 11.849], [-0.143, 2.588, 12.027], [9.489, 7.665, 10.247], [8.092, 8.083, 7.94], [0.045, 2.156, 9.065], [-0.267, 0.246, 14.692], [3.524, 4.917, 7.966], [3.116, 3.634, 7.021], [2.982, 0.485, 10.782], [4.098, 6.416, 5.474], [3.745, 3.109, 11.676], [0.769, 2.7, 6.045], [1.504, 7.134, 13.807], [2.774, 8.664, 6.444], [2.64, 6.227, 7.607], [7.498, 1.23, 10.05], [5.498, 5.743, 6.106], [10.213, 2.93, 10.47], [1.29, 6.825, 5.518], [4.812, 10.078, 6.038], [3.848, 8.277, 10.311], [4.263, 4.421, 10.796], [3.384, 9.646, 16.492], [5.439, 10.175, 10.647], [6.309, 0.128, 6.232], [5.06, 5.32, 7.613], [8.547, 9.31, 16.53], [4.195, 5.905, 11.651], [3.292, 4.591, 9.524], [6.863, 2.955, 7.675], [2.055, 2.389, 7.001], [5.297, 1.972, 9.666], [2.439, 5.756, 14.044], [10.346, 6.828, 7.859], [1.585, 2.335, 8.559], [8.13, 5.674, 8.953], [7.829, 6.899, 15.572], [6.042, 1.164, 10.929], [10.029, 3.71, 13.086], [6.619, 6.899, 6.05], [0.647, 4.737, 17.03], [10.193, 0.619, 9.151], [6.262, 6.912, 10.285], [3.594, 10.123, 8.473], [2.75, 7.057, 6.213], [7.971, 4.92, 11.354], [5.773, 4.409, 10.223], [6.159, 1.637, 12.414], [6.418, 1.572, 5.473], [9.166, 7.465, 5.618], [9.371, 1.234, 12.331], [3.431, 10.082, 6.867], [10.021, 4.987, 6.108], [7.791, 7.989, 6.333], [2.642, 0.963, 6.503], [6.151, 4.342, 5.499], [6.517, 0.387, 7.817], [4.946, 7.358, 11.097], [0.776, 7.092, 12.312], [3.936, 9.897, 10.03], [2.87, 1.638, 11.93], [9.66, 3.036, 8.028], [7.067, 5.443, 10.212], [9.029, 7.041, 8.779], [10.364, 6.546, 6.248], [6.956, 3.012, 6.042], [6.589, 1.735, 8.702], [8.534, 3.008, 5.646], [9.867, 3.431, 6.453], [1.354, 2.026, 12.19], [9.447, 10.411, 13.35], [7.341, 9.453, 5.78], [5.21, 7.651, 22.402], [7.603, 9.4, 20.394], [2.403, 0.65, 22.349], [7.14, 7.933, 14.039], [4.882, 2.4, 20.591], [9.02, 0.647, 20.88], [5.21, 0.651, 22.402], [2.353, 9.401, 20.392], [7.509, 9.157, 18.31], [7.952, 9.828, 13.621], [8.703, 0.528, 18.577], [2.346, 2.563, 18.381], [2.23, 9.574, 18.183], [6.354, 9.4, 21.979], [0.558, 8.901, 17.295], [7.88, 2.644, 18.153], [3.768, 7.65, 20.875], [6.881, 4.38, 17.275], [9.711, 7.559, 16.571], [2.776, 8.183, 13.802], [5.797, 9.748, 17.472], [4.882, 5.9, 20.59], [2.352, 2.401, 20.393], [-0.039, 0.647, 22.405], [2.352, 5.904, 20.393], [3.548, 4.068, 18.779], [7.651, 4.151, 22.354], [4.798, 7.984, 17.038], [1.106, 5.897, 21.98], [5.21, 4.151, 22.404], [-0.369, 9.399, 20.592], [5.298, 0.842, 15.046], [6.355, 5.9, 21.98], [1.106, 2.398, 21.98], [8.77, 4.19, 18.892], [6.355, 2.399, 21.98], [-0.04, 4.148, 22.408], [2.401, 4.15, 22.348], [3.452, 7.859, 18.544], [7.918, 4.02, 14.598], [7.602, 2.401, 20.396], [3.031, 4.452, 15.696], [9.955, 9.385, 12.101], [2.402, 7.651, 22.351], [9.018, 7.648, 20.88], [3.769, 4.151, 20.876], [5.309, 8.073, 12.496], [2.005, 5.662, 17.001], [3.515, 0.705, 18.699], [6.533, 4.985, 15.484], [-0.37, 5.898, 20.593], [9.071, 2.143, 16.515], [4.769, 4.067, 14.612], [6.373, 7.38, 18.033], [-0.37, 2.398, 20.595], [4.758, 0.96, 16.945], [0.349, 7.399, 14.881], [0.736, 3.677, 18.212], [-0.038, 7.648, 22.405], [1.107, 9.397, 21.979], [9.018, 4.148, 20.881], [8.875, 7.617, 18.581], [7.652, 7.65, 22.355], [7.652, 0.649, 22.353], [5.3, 8.363, 14.943], [4.339, 6.719, 13.878], [3.77, 0.652, 20.877], [9.93, 0.354, 16.832], [4.881, 9.401, 20.589], [4.454, 6.164, 15.929], [7.602, 5.902, 20.395], [8.678, 7.176, 12.8], [3.84, 9.895, 14.444], [4.867, 2.298, 13.771], [3.444, 1.029, 13.283], [1.11, 0.836, 17.797], [6.088, 1.941, 17.846], [2.879, 5.848, 18.63], [9.131, 0.112, 10.554], [9.806, 5.59, 16.896], [6.281, 6.113, 13.695], [7.695, 5.823, 18.442], [8.537, 5.068, 13.065], [9.68, 3.254, 15.001], [6.756, 0.677, 13.96], [3.326, 2.572, 16.515], [0.961, 3.899, 15.624]]}, "run_times": ["melt and quench of 2 cells with the learned potential PET-MAD, 64 runs (159 atoms): 2,486 to 4,878 s each on 4 vCPUs (AMD EPYC, Intel Xeon).", "r²SCAN relaxation, 127 runs (159 atoms): 87 to 1,360 s each on 16 vCPUs (AMD EPYC, Intel Xeon).", "HSE06 single point, 4 runs (159 atoms): 569 to 758 s each on 16 vCPUs (Intel Xeon)."]}